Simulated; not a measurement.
{"formula": "Co2B", "space_group": "I4/mcm", "property": "dilute substitutional solute", "of": {"solute": "Zn"}, "method": {"name": "r²SCAN supercell, relaxed in a fixed cell and corrected for its strain", "program": "dft", "known_error": "In pure non-magnetic metals, plain r²SCAN missed 22 measured heats of solution by 0.13 eV on average and up to 0.5, 32 changes of volume by 0.6 Å³ and up to 3.8, with transition metals' the worst, and 18 bindings with a vacancy by 0.07 eV and up to 0.2, and all three heats at saturation were 0.3 to 0.7 eV too high; no compound was checked; no magnet was checked in this functional."}, "notes": ["One atom of Zn took the place of one of Co or B in a ferromagnetic supercell of 96 atoms that repeats every 9.8 Å, and the atoms were relaxed in the fixed cell. Each of two unlike sites was calculated.", "No site between the atoms was calculated. Each relaxation kept its starting symmetry, so a lower form with less would have been missed. Zero-point motion and the entropy of vibrations are left out.", "The remaining notes are on the crystal's structure and ground state.", "r²SCAN puts the magnetic metals Cr, Fe and Co too low in energy beside many of their compounds, so one that has been made can seem unstable, most of all where that element is among its competing phases.", "r²SCAN can give a metal moments that are too large, or that the real one lacks, and can choose the wrong order."], "structure": {"cell": {"a": 4.92, "c": 4.26}, "sites": [["Co", "8h", 0.1689, 0.6689, 0], ["B", "4a", 0, 0, 0.25]], "relaxed_in": "r²SCAN", "starting_structure": "a measured one from the Crystallography Open Database"}, "values": {"replaces": "Co", "heat_of_solution_from_its_element_eV": 0.71, "chemical_potential_of_the_replaced_atom_for_that_heat_from_its_element_eV": 0.0, "heat_of_solution_at_saturation_eV": 0.83, "change_of_volume_Å3_per_solute_atom": 2.2}, "ground_state": {"method": "r²SCAN", "program": "dft", "energy_above_hull_meV_per_atom": 9, "magnetic_order": "ferromagnetic"}, "notes_on_the_results": {"notes": ["Its heat of solution on Co is 0.71 eV, counted from hcp Zn (space group P6_3/mmc). That is for the growth of the host that favours the solute most, with a chemical potential, counted from the element at 0 K, of 0.00 eV for Co, in equilibrium with solid CoB from the Materials Project. It would be 2.22 eV on B, in the growth that favours each. At saturation the heat on Co is 0.83 eV, with chemical potentials, counted from the elements at 0 K, of −0.12 eV for Zn and 0.00 eV for Co, in equilibrium with solid CoB from the Materials Project and solid Co₂Zn₃ from our own calculations. The higher that is, the less dissolves.", "Relaxing moves the nearest atoms: 4 B by 0.11 Å outwards on average; 3 Co by 0.03 Å outwards on average. By the cell's stress and the host's bulk modulus, each atom of Zn would swell the crystal by 2.2 Å³, or 25% of a mean atom's volume. The Zn has next to no moment. It changes the crystal's net moment by −2.85 μB."]}, "run_times": {"this_property": ["Choice of a supercell: 2 s on 16 vCPUs (Intel Xeon).", "r²SCAN single point, 4 runs (spin-polarised): from 36 s (6 atoms, 3,200 k-points) to 7.4 min (96 atoms, 200 k-points) on 16 vCPUs (AMD EPYC), summing to 9.7 min.", "r²SCAN single point (96 atoms, 200 k-points, spin-polarised): 17 min on 32 vCPUs (Intel Xeon).", "r²SCAN relaxation in a fixed cell, 4 runs (96 atoms, 16 k-points, spin-polarised): from 1.8 min to 2.9 min (both of those: 5 steps) on 16 vCPUs (AMD EPYC), summing to 8.5 min.", "Together these used 14 vCPU-hours.", "Its runs, timed or not, include those on the perfect crystal, but not any shared ones behind its elements' energies and its competing phases."]}}